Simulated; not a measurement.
{"formula": "RbCu3S2", "space_group": "C2/m", "property": "spin–orbit splittings at the band edges", "method": {"name": "r²SCAN with spin–orbit coupling", "program": "dft", "known_error": "In our tests on 11 semiconductors with no atom heavier than tellurium, r²SCAN's split-off energies were typically 5% under the measured ones (in Carrier and Wei, arXiv:cond-mat/0403409), while its gaps are usually too narrow, and its spin splittings have had only one test against measurement (Sakano et al., arXiv:1205.3005)."}, "notes": ["The bands, and so the gap, were made self-consistent with spin–orbit coupling, with no atom moved.", "The crystal has an inversion, which with time reversal keeps every level twofold, so no band's spins are split.", "Coordinates of k are in the reciprocal axes of the conventional cell.", "The remaining notes are on the crystal's structure and ground state.", "A real form can lie above another if it is made at high pressure or temperature. DFT can also misrank two forms, as r²SCAN puts rutile above anatase, and hcp Co above bcc.", "r²SCAN puts Cu's and Ag's filled d levels too high, so such a compound's gap is typically 0.6 to 1.1 eV too narrow, and can close."], "structure": {"cell": {"a": 14.586, "b": 3.889, "c": 8.481, "beta": 111.84}, "sites": [["Rb", "4i", 0.1352, 0, 0.0428], ["Cu", "4i", 0.0645, 0, 0.4123], ["Cu", "4i", 0.3098, 0, 0.576], ["Cu", "4i", 0.4077, 0, 0.367], ["S", "4i", 0.1903, 0, 0.6791], ["S", "4i", 0.4749, 0, 0.75]], "relaxed_in": "r²SCAN", "starting_structure": "a calculated one from the Materials Project"}, "values": {"r²SCAN_gap_without_the_coupling_eV": 0.79, "r²SCAN_gap_with_the_coupling_eV": 0.79, "valence_top_at": "zone-boundary point k = (1, 0, −0.5)", "conduction_bottom_at": "Γ", "valence_spin_splitting_meV": 0, "valence_spin_splitting_coefficient_α_eV_Å": 0, "conduction_spin_splitting_meV": 0, "conduction_spin_splitting_coefficient_α_eV_Å": 0}, "ground_state": {"method": "r²SCAN", "program": "dft", "energy_above_hull_meV_per_atom": 39, "magnetic_order": "none"}, "notes_on_the_results": {"notes": ["Without the coupling, neither edge is a threefold level that lies clear of the other bands, so no split-off energy is given.", "The remaining notes are on the crystal's structure and ground state.", "The crystal lies 39 meV per atom above another structure of this formula, one built by analogy with a form of CsCu₃S₂, in space group P-3m1."]}, "run_times": {"this_property": ["r²SCAN+SOC single point with band energies (12 atoms, 80 k-points, with a search for the band edges over many further k-points): 23 s on 16 vCPUs (AMD EPYC)."]}}